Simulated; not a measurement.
{"material": "amorphous Sc₀.₇Si₀.₃O₁.₄₁N₀.₁₆ on GaN", "family": "amorphous insulators on GaN and silicon carbide", "design": {"channel": "GaN", "host": "Sc", "guest": "Si", "share": 0.3, "nitrogen": 0.1}, "what": "one cell of amorphous Sc₀.₇Si₀.₃O₁.₄₁N₀.₁₆", "formula": "Sc31N7O62Si13", "method": "Quenched from the melt with the learned potential PET-MAD, which also gave the vibrations, and relaxed with its cell in r²SCAN (our DFT code). The gap with vibrations is from one snapshot, so its difference from the gap at rest is noisy. A gap is at Γ. It passes over one filled level for every 20 anions, and up to as many empty ones that are spread over fewer than ten atoms. Our DFT code is version 0.2.0, and VASP is version 6.6.1, in our patched build r10. PET-MAD gives forces in two ways, as the gradient of its energy and by a quicker direct prediction, which needn't agree with it. This cell was quenched with the gradient, and the glasses in the method's own check against measurements with the direct forces. The optical permittivity is from r²SCAN in VASP.", "check_against_measurements": {"summary": "Barriers for holes were compared with 18 photoemission values from three groups, mostly of simple oxides on GaN. A change of insulator within one group's values was 0.63 eV off, against 1.03 eV for predicting no change, but among the metal oxides alone it was hardly better than predicting no change. Barriers for electrons failed the same check (1.6 eV off, no better than no change), and oxynitrides, the interface's own dipole and the other properties are unchecked.", "properties": {"barrier for holes": {"bar": "missed, with an error in a change of 0.63 eV, where 0.5 was allowed and predicting no change gives 1.03", "least_change_taken_as_resolved": "0.65 eV"}}, "failed": {"barrier for electrons": "an error in a change of 1.63 eV, against a bar of 0.50 and 1.60 for predicting no change"}}, "known_limit": "Against 12 measured cases on GaN and SiC, ten of this method's conduction edges were within about 0.8 eV, as often high as low. MgO's was about 3 eV too low, and that of an oxide of Al and Ti 1.5 eV too high. So a change in the barrier for electrons between insulators was no better than predicting none.", "caveats": ["By our own rule, a cell is partly crystallised if its cations' strongest Bragg peak is over half a perfect crystal's. Glassy ones have 0.15 to 0.4 of it, and some lie between.", "The hybrid's gaps of these glasses can miss those of real films by about 2 eV either way. Silica's is 9.9 eV against a measured 8.9 (Afanas'ev and Stesmans, 2000), and MgO's barriers on GaN are 2.3 eV for holes and 0.1 for electrons, against a measured 1.2 and 2.8 (Supardan and colleagues, 2019)."], "quench_ps": 14.1, "partly_crystallised": false, "density_g_cm3": 3.398, "optical_permittivity_zz": 3.813, "gap_ev": {"r2scan": 3.772, "hse06": 4.861, "dielectric_dependent_pbe0": 5.729, "dielectric_dependent_pbe0_with_vibrations": 5.68}, "cations": {"Sc": {"anions_around": 5.774, "median_bond_angstrom": 2.115}, "Si": {"anions_around": 4.0, "median_bond_angstrom": 1.651}}, "largest_force_left_ev_angstrom": 0.038, "structure_from_learned_potential": {"lattice_angstrom": [[11.194, 0.0, 0.0], [0.0, 11.194, 0.0], [0.0, 0.0, 11.194]], "sites_fractional": [["Si", 0.7825, 0.6711, 0.1601], ["Sc", 0.8445, 0.2655, 0.1186], ["Sc", 0.8474, 0.9409, 0.1034], ["Sc", 0.1174, 0.4584, 0.2225], ["Sc", 0.0471, 0.8091, 0.5193], ["O", 0.8168, 0.2691, 0.3181], ["O", 0.9095, 0.8771, 0.9199], ["O", 0.5964, 0.3568, 0.3948], ["Sc", 0.2559, 0.691, 0.0687], ["O", 0.9976, 0.4444, 0.6163], ["O", 0.9163, 0.6427, 0.2136], ["O", 0.8733, 0.4251, 0.7996], ["Sc", 0.8751, 0.0557, 0.5976], ["O", 0.4922, 0.8273, 0.5716], ["O", 0.6622, 0.6009, 0.2121], ["O", 0.2558, 0.4848, 0.6077], ["O", 0.8396, 0.6648, 0.7919], ["O", 0.6087, 0.8394, 0.7651], ["O", 0.4357, 0.3397, 0.5546], ["Sc", 0.5523, 0.6485, 0.5576], ["O", 0.0856, 0.3198, 0.815], ["Sc", 0.432, 0.4196, 0.3833], ["Sc", 0.1476, 0.0953, 0.5588], ["Sc", 0.5079, 0.5824, 0.062], ["O", 0.1572, 0.9274, 0.8648], ["O", 0.26, 0.4881, 0.3523], ["Si", 0.3553, 0.3496, 0.1347], ["O", 0.6545, 0.5211, 0.6478], ["O", 0.9949, 0.8646, 0.191], ["Sc", 0.2829, 0.5644, 0.7757], ["O", 0.5835, 0.7084, 0.9603], ["Si", 0.7944, 0.813, 0.4978], ["Sc", 0.9996, 0.0068, 0.338], ["O", 0.795, 0.4347, 0.1311], ["O", 0.0684, 0.7104, 0.0212], ["O", 0.6629, 0.2043, 0.1749], ["N", 0.8998, 0.9113, 0.4572], ["Si", 0.032, 0.7249, 0.1656], ["O", 0.2422, 0.4271, 0.0925], ["Si", 0.5621, 0.9736, 0.0086], ["O", 0.5642, 0.1146, 0.9696], ["Sc", 0.2437, 0.2736, 0.8928], ["O", 0.2616, 0.948, 0.6398], ["Sc", 0.7378, 0.7821, 0.8877], ["Sc", 0.7263, 0.4422, 0.3142], ["N", 0.124, 0.1255, 0.2418], ["O", 0.3987, 0.8617, 0.3314], ["O", 0.0217, 0.3091, 0.1237], ["N", 0.1517, 0.1393, 0.9862], ["Sc", 0.4916, 0.1186, 0.7949], ["Sc", 0.997, 0.039, 0.8672], ["O", 0.6434, 0.1137, 0.4065], ["O", 0.0872, 0.5566, 0.8069], ["O", 0.5968, 0.2661, 0.7471], ["O", 0.4777, 0.4212, 0.1702], ["O", 0.4648, 0.5997, 0.4118], ["Sc", 0.9181, 0.3185, 0.4698], ["Si", 0.2663, 0.1402, 0.2857], ["O", 0.8156, 0.471, 0.4593], ["O", 0.3253, 0.1265, 0.8293], ["O", 0.0772, 0.7942, 0.699], ["O", 0.0409, 0.407, 0.3729], ["O", 0.7854, 0.2319, 0.5893], ["N", 0.3549, 0.3856, 0.7827], ["O", 0.7311, 0.9136, 0.5973], ["Si", 0.5906, 0.9145, 0.6402], ["O", 0.8839, 0.7076, 0.5546], ["O", 0.8191, 0.0498, 0.2499], ["Sc", 0.129, 0.511, 0.4891], ["Sc", 0.996, 0.7251, 0.8523], ["Sc", 0.7785, 0.2533, 0.7773], ["N", 0.5233, 0.0495, 0.6253], ["O", 0.4568, 0.6102, 0.7204], ["O", 0.5961, 0.4556, 0.9406], ["O", 0.3254, 0.2768, 0.261], ["O", 0.2912, 0.8688, 0.0991], ["O", 0.7588, 0.2875, 0.9589], ["Sc", 0.7774, 0.4792, 0.9566], ["Sc", 0.2955, 0.6673, 0.3401], ["Sc", 0.8268, 0.5528, 0.6265], ["Si", 0.3147, 0.3523, 0.6391], ["O", 0.94, 0.1025, 0.0589], ["O", 0.9885, 0.1467, 0.4775], ["O", 0.133, 0.9453, 0.4403], ["Si", 0.1986, 0.864, 0.7404], ["N", 0.675, 0.74, 0.4417], ["O", 0.3051, 0.1061, 0.4219], ["O", 0.8417, 0.0961, 0.786], ["O", 0.3521, 0.0611, 0.1952], ["O", 0.5227, 0.9236, 0.1433], ["O", 0.1656, 0.6827, 0.4709], ["Sc", 0.6024, 0.2283, 0.5397], ["Sc", 0.5332, 0.4445, 0.7652], ["Sc", 0.4624, 0.7531, 0.84], ["Si", 0.0705, 0.1687, 0.1065], ["O", 0.0338, 0.0368, 0.6846], ["O", 0.8018, 0.6528, 0.0176], ["O", 0.7431, 0.8062, 0.1928], ["O", 0.221, 0.249, 0.6095], ["N", 0.1528, 0.6519, 0.2196], ["O", 0.6982, 0.9325, 0.9929], ["Sc", 0.5821, 0.7536, 0.2929], ["Sc", 0.2755, 0.0144, 0.966], ["O", 0.2864, 0.7578, 0.7831], ["O", 0.4542, 0.9334, 0.9167], ["Sc", 0.3852, 0.9651, 0.5088], ["Si", 0.3855, 0.9204, 0.1976], ["Sc", 0.5834, 0.2822, 0.0353], ["Si", 0.7254, 0.1509, 0.2971], ["O", 0.3945, 0.2676, 0.0238], ["Si", 0.0193, 0.4335, 0.7638], ["O", 0.4088, 0.6741, 0.1815], ["O", 0.3633, 0.6112, 0.9471]]}, "structure_after_r2scan": {"lattice_angstrom": [[11.27, -0.25, -0.105], [-0.25, 11.059, 0.034], [-0.105, 0.034, 11.177]], "sites_fractional": [["Si", 0.7799, 0.6761, 0.1664], ["Sc", 0.8463, 0.2657, 0.1183], ["Sc", 0.8465, 0.9416, 0.1027], ["Sc", 0.1231, 0.4515, 0.2278], ["Sc", 0.0428, 0.8082, 0.5169], ["O", 0.8156, 0.2722, 0.32], ["O", 0.9087, 0.8763, 0.92], ["O", 0.5961, 0.3576, 0.3945], ["Sc", 0.2557, 0.6719, 0.0721], ["O", 0.9997, 0.4457, 0.618], ["O", 0.9113, 0.6483, 0.2222], ["O", 0.8758, 0.422, 0.7993], ["Sc", 0.876, 0.0574, 0.5982], ["O", 0.4893, 0.8272, 0.567], ["O", 0.6614, 0.5978, 0.2152], ["O", 0.2575, 0.4855, 0.6103], ["O", 0.8395, 0.6556, 0.8054], ["O", 0.6102, 0.8403, 0.7621], ["O", 0.436, 0.3475, 0.5522], ["Sc", 0.5505, 0.6477, 0.5601], ["O", 0.0816, 0.3127, 0.812], ["Sc", 0.4336, 0.4197, 0.3786], ["Sc", 0.1471, 0.0925, 0.5577], ["Sc", 0.5108, 0.5845, 0.0603], ["O", 0.1548, 0.9163, 0.8636], ["O", 0.2598, 0.4858, 0.3589], ["Si", 0.3561, 0.3541, 0.1287], ["O", 0.6546, 0.5224, 0.6473], ["O", 0.9966, 0.8661, 0.188], ["Sc", 0.2859, 0.5632, 0.7778], ["O", 0.584, 0.7165, 0.9633], ["Si", 0.7902, 0.8145, 0.5007], ["Sc", 0.9958, 0.011, 0.3366], ["O", 0.7995, 0.4361, 0.1311], ["O", 0.0651, 0.7038, 0.0258], ["O", 0.6607, 0.2039, 0.1748], ["N", 0.897, 0.9123, 0.4556], ["Si", 0.0317, 0.724, 0.169], ["O", 0.2527, 0.4458, 0.0982], ["Si", 0.5628, 0.9771, 0.007], ["O", 0.5616, 0.12, 0.9667], ["Sc", 0.2429, 0.2631, 0.8785], ["O", 0.2592, 0.9469, 0.6366], ["Sc", 0.7393, 0.7842, 0.8873], ["Sc", 0.7305, 0.4425, 0.3136], ["N", 0.1231, 0.1288, 0.2395], ["O", 0.3957, 0.8613, 0.3298], ["O", 0.0271, 0.3113, 0.1187], ["N", 0.1502, 0.1328, 0.9845], ["Sc", 0.4867, 0.1209, 0.7921], ["Sc", 0.9999, 0.0378, 0.8646], ["O", 0.6435, 0.1118, 0.4065], ["O", 0.0921, 0.554, 0.8136], ["O", 0.5988, 0.2683, 0.7436], ["O", 0.4846, 0.4192, 0.1661], ["O", 0.4651, 0.602, 0.409], ["Sc", 0.9168, 0.3192, 0.4738], ["Si", 0.2661, 0.1389, 0.2811], ["O", 0.8174, 0.4714, 0.4632], ["O", 0.3212, 0.115, 0.8286], ["O", 0.0768, 0.7857, 0.6953], ["O", 0.0373, 0.4087, 0.3744], ["O", 0.7861, 0.2317, 0.5915], ["N", 0.3605, 0.3818, 0.7827], ["O", 0.7289, 0.9181, 0.5944], ["Si", 0.5898, 0.9162, 0.6372], ["O", 0.8763, 0.7128, 0.5651], ["O", 0.819, 0.0561, 0.2466], ["Sc", 0.1301, 0.5122, 0.4916], ["Sc", 0.999, 0.7267, 0.8565], ["Sc", 0.778, 0.2498, 0.7816], ["N", 0.5233, 0.0508, 0.6245], ["O", 0.4601, 0.6112, 0.7226], ["O", 0.6012, 0.4603, 0.9417], ["O", 0.325, 0.2792, 0.2549], ["O", 0.2929, 0.8574, 0.0956], ["O", 0.7566, 0.2898, 0.9602], ["Sc", 0.7839, 0.4862, 0.9557], ["Sc", 0.2956, 0.6692, 0.3444], ["Sc", 0.8267, 0.5497, 0.629], ["Si", 0.3191, 0.3551, 0.6374], ["O", 0.9382, 0.1048, 0.0554], ["O", 0.9891, 0.1489, 0.4785], ["O", 0.1279, 0.948, 0.4371], ["Si", 0.1987, 0.859, 0.7378], ["N", 0.6713, 0.7376, 0.4446], ["O", 0.3075, 0.1065, 0.4176], ["O", 0.8468, 0.0952, 0.7852], ["O", 0.3446, 0.0577, 0.1894], ["O", 0.521, 0.9303, 0.1422], ["O", 0.1667, 0.6867, 0.4721], ["Sc", 0.6059, 0.231, 0.5385], ["Sc", 0.5371, 0.4462, 0.7665], ["Sc", 0.4626, 0.7558, 0.841], ["Si", 0.0707, 0.1696, 0.1025], ["O", 0.0341, 0.0309, 0.683], ["O", 0.7964, 0.6598, 0.0244], ["O", 0.7395, 0.8105, 0.1972], ["O", 0.2252, 0.2458, 0.6143], ["N", 0.1495, 0.6491, 0.2251], ["O", 0.6975, 0.9394, 0.9914], ["Sc", 0.5783, 0.7465, 0.2953], ["Sc", 0.2732, 0.0077, 0.9701], ["O", 0.2885, 0.756, 0.7779], ["O", 0.4544, 0.9331, 0.9139], ["Sc", 0.3837, 0.9648, 0.5068], ["Si", 0.385, 0.9181, 0.1946], ["Sc", 0.5833, 0.2876, 0.0378], ["Si", 0.7237, 0.1502, 0.2964], ["O", 0.3871, 0.271, 0.0178], ["Si", 0.0205, 0.4309, 0.7655], ["O", 0.4097, 0.6689, 0.1825], ["O", 0.367, 0.6111, 0.9452]]}, "run_times": ["r²SCAN and HSE06 on the channel's crystal in our DFT code (4 atoms): 11 s on 16 vCPUs (Intel Xeon).", "melt and quench of the insulator on the channel with PET-MAD, 10 runs (295 atoms): 1,313 to 1,963 s each on 16 vCPUs (AMD EPYC).", "r²SCAN relaxation of the stack in our DFT code, 10 runs (385 atoms): 329 to 1,426 s each on 16 vCPUs (AMD EPYC, Intel Xeon).", "melt, quench and vibrations of the glass with PET-MAD, on its energy's gradient, 6 runs (113 atoms): 3,252 to 3,648 s each on 4 vCPUs (AMD EPYC).", "r²SCAN relaxation of the glass in our DFT code, 6 runs (113 atoms): 219 to 878 s each on 16 vCPUs (AMD EPYC, Intel Xeon).", "levels of the glass in our DFT code, once with HSE06 and twice with dielectric-dependent PBE0, 6 runs (113 atoms): 248 to 478 s each on 16 vCPUs (AMD EPYC, Intel Xeon)."]}